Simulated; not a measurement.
{"step": "SiClI2* → SiClI* + I*", "face": "TaSi₂(10-12)", "about": "Part of a network of reactions for the thermal atomic layer deposition of TaSi2 on itself. The slab was cut from the crystal at rev-vdW-DF2's lattice (a = 4.800, c = 6.586 Å), and is 7.6 Å thick, with its lowest 52% of atoms held and Si outermost. In rev-vdW-DF2 it had the lowest surface energy of 24 endings of 6 low-index faces that aren't polar, each in its smallest cell, at chemical potentials midway between those of the film's equilibria with its two neighbouring solids. In rev-vdW-DF2's tests of this slab with Cl, CO and an adatom, a finer k-mesh than the energies' moved an energy of adsorption by up to 0.009 eV (0.6%), a wider cell (where the site was the same) by 0.01 eV (0.7%), and more held layers by 0.06 eV (3.8%), where the percentages are of those energies' mean size.", "method": "Plane-wave PAW DFT in our DFT code. rev-vdW-DF2 made the structures and vibrations, from starts that learned potentials proposed, and r²SCAN+rVV10, optB88-vdW and RPBE are single points on those structures. optB88-vdW is close kin to rev-vdW-DF2, so their agreement shows little, and RPBE has no dispersion, so it binds large fragments too weakly. A star marks what is adsorbed. Each fragment is alone in its cell on a clean face, where a film that grows is crowded and rough. Energies are electronic, with no zero-point energy unless they say so. The slab is Ta27Si60, with its lowest 45 atoms held, in a cell of 1.53 nm² by 25 Å, with a dipole correction. Its k-mesh is 2×2 shifted for structures and 3×3 shifted for energies, which are extrapolated from a Gaussian smearing of 0.2 eV. Each energy had a search for lower electronic states. rev-vdW-DF2's also tested for a magnet, and the other methods have spin only where it found one. Wavenumbers are with the slab held still, so by the reduced mass the stretch of a bond to one of its atoms is too low, by up to about half where that atom is much the lighter. Reactants and products are each at their lowest found, and apart, from runs that aren't among those timed here. Atoms count as bonded within 1.22 times the sum of their covalent radii plus 0.1 Å, and hollows of different stacking aren't told apart.", "search": "The learned potential PET-MAD began 18 scans and 40 guesses with the bonds half made, and refined the lowest, which it also tried at 24 other places. Another learned potential climbed from 32 copies of the lowest tops. DFT tried 3 of the lowest paths, and a lower one may exist. Moves between sites and conformers are taken to be faster than the step. One calculator jumped between all these structures, which is the likely cause of any warning on its trajectory's energy.", "known_errors": ["Against 15 barriers of small molecules on Ru, Rh, Ir and NiAl, derived from measurements (three are those of functionals that match molecular beams, one of them RPBE), the mean absolute error was 0.41 eV (46% of the mean size) in rev-vdW-DF2, 0.50 (55%) in r²SCAN+rVV10, 0.35 (39%) in optB88-vdW and 0.16 (18%) in RPBE. On average rev-vdW-DF2 put the 7 from the gas 0.56 eV (77%) too low, the 5 splittings on the surface 0.29 eV (31%) too low and the 3 recombinations 0.28 eV (22%) too high. In rev-vdW-DF2, 29 differences between them of over 0.2 eV (0.87 on average) were 58% off, and 86% had the right sign. So rev-vdW-DF2 missed our pass mark (0.2 eV and 25%, with differences under 50% off and 85% right in sign). RPBE met it. Trends between faces are barely tested. No measured case had a halogen, a precursor or a large ligand, or was on Mo or a silicide.", "A random 162 steps were searched again on PET-MAD alone, about three times as hard and from another seed. In rev-vdW-DF2 its top was over 0.1 eV lower (about 14% of a typical barrier) in 24, and that much higher in 11. Only 10 of the lower ones were converged saddles that lead to the products, and those were at most 0.5 eV lower.", "As a test of the program alone, VASP made r²SCAN+rVV10 single points on the same structures for 1099 steps of smaller fragments without spin. Its barriers differed from our DFT code's by a mean 0.004 eV (0.6% of their mean size), and by at most 0.03."], "outcome": "The top is a saddle that was converged on DFT's forces, with a negative curvature along its mode. DFT relaxations from its two sides gave the structures before and after it. Those could stop at 0.05 eV/Å, so either may be a shelf and no true minimum.", "top_above_the_reactants_eV": {"rev-vdW-DF2": 0.09, "r²SCAN+rVV10": 0.08, "optB88-vdW": 0.08, "RPBE": 0.11, "range": "0.03 eV, of values near zero (0.01 eV without RPBE)"}, "reaction_energy_eV": {"rev-vdW-DF2": -0.41, "r²SCAN+rVV10": -0.51, "optB88-vdW": -0.35, "RPBE": -0.18, "range": "0.33 eV, 91% of their mean size (0.16 eV without RPBE)", "signs": "agree"}, "rates": {"about": "By transition-state theory, at kT/h over the highest in free energy of the top and the two sides, with no tunnelling, diffusion or count of equivalent paths. Where two fragments meet, a constant is per site, and is to be multiplied by both coverages. The adsorbate's atoms vibrate harmonically on a rigid slab, with imaginary modes and those under 50 cm⁻¹ raised to that, which understates the entropy of what is loosely bound.", "°C": [200, 300, 400], "forward": {"rev-vdW-DF2_zero_point_change_to_the_top_eV": -0.01, "rev-vdW-DF2_prefactor_over_the_top_at_300_°C_per_s": "3.4e+12", "log10_rate_constant_per_s": {"rev-vdW-DF2": [11.7, 11.8, 12.0], "r²SCAN+rVV10": [11.7, 11.9, 12.0], "optB88-vdW": [11.7, 11.9, 12.0], "RPBE": [11.4, 11.6, 11.8], "range": [0.3, 0.3, 0.2], "range_without_RPBE": [0.0, 0.1, 0.0]}}, "backward": {"rev-vdW-DF2_zero_point_change_to_the_top_eV": -0.01, "rev-vdW-DF2_prefactor_over_the_top_at_300_°C_per_s": "4.3e+12", "log10_rate_constant_per_s": {"rev-vdW-DF2": [7.4, 8.3, 9.0], "r²SCAN+rVV10": [6.4, 7.5, 8.3], "optB88-vdW": [8.0, 8.9, 9.4], "RPBE": [9.6, 10.2, 10.5], "range": [3.2, 2.7, 2.2], "range_without_RPBE": [1.6, 1.4, 1.1]}}}, "in_rev-vdW-DF2": {"apart": {"SiClI2*": "Si to 1 Ta; I to 1 Si and 1 Ta", "SiClI*": "Si to 1 Si and 1 Ta; I to 1 Ta", "I*": "I to 1 Si and 2 Ta"}, "along_the_path": {"before": {"eV_against_the_top_on_the_structures_mesh": -0.08, "parting_Si2–I3_Å": 2.71, "bonded": "Si to 1 Ta; I to 1 Si and 1 Ta"}, "top": {"eV_against_the_top_on_the_structures_mesh": 0.0, "parting_Si2–I3_Å": 3.27, "bonded": "Si to 1 Ta; I to 1 Si and 1 Ta"}, "after": {"eV_against_the_top_on_the_structures_mesh": -0.12, "parting_Si2–I3_Å": 4.21, "bonded": "Si to 1 Si and 1 Ta; I to 1 Si and 1 Ta"}}, "at_the_top": {"bonds_to_the_slab_Å": {"Si2–Ta(s)": [2.51], "I3–Si(s)": [2.84], "I3–Ta(s)": [3.04]}, "own_bonds_Å": {"Cl1–Si2": 2.09, "Si2–I4": 2.5}, "bader_charge_e": -0.53, "bader_charges_e": {"Cl1": -0.73, "Si2": 1.01, "I3": -0.38, "I4": -0.43}, "work_function_eV": {"clean": 4.94, "with_it": 5.0}, "d_band_centre_of_the_bonded_atoms_when_clean_eV": 0.62, "largest_move_of_a_slab_atom_Å": 0.18, "wavenumbers_cm-1": "52i 25 25 37 50 72 87 115 126 172 363 494", "structure_Å": "Cl1 0.00 0.00 3.02; Si2 -1.40 -0.85 1.73; I3 -3.61 1.57 1.77; I4 -2.46 -2.60 3.17; Ta(s) -1.48 -0.78 -0.78; Ta(s) -2.88 2.13 -1.12; Si(s) -5.36 1.03 -0.39"}}, "notes_on_the_results": {"doubts": ["I* moves an atom of the slab by 1.39 Å, so it doesn't simply lie on the face as that was cut."]}, "run_times": ["a search for a fragment's poses with the learned potential PET-MAD (91 atoms): 705 s on 16 vCPUs (AMD EPYC).", "a search for a step's saddles with the learned potential PET-MAD (91 atoms): 1,187 s on 16 vCPUs (AMD EPYC).", "rev-vdW-DF2 search for a saddle and its ends in our DFT code, with the learned potential PET-MAD choosing the steps (91 atoms): 989 s on 16 vCPUs (Intel Xeon).", "rev-vdW-DF2 relaxation of a slab in our DFT code (87 atoms): 36 s on 16 vCPUs (AMD EPYC).", "rev-vdW-DF2 single point on a slab in our DFT code, with a search for lower electronic states, 3 runs (87 to 91 atoms): 24 to 542 s each on 16 vCPUs (AMD EPYC).", "r²SCAN+rVV10 single point on a slab in our DFT code, with a search for lower electronic states, 2 runs (87 to 91 atoms): 135 to 251 s each on 16 vCPUs (AMD EPYC).", "optB88-vdW single point on a slab in our DFT code, with a search for lower electronic states, 2 runs (87 to 91 atoms): 43 to 96 s each on 16 vCPUs (AMD EPYC).", "RPBE single point on a slab in our DFT code, with a search for lower electronic states, 2 runs (87 to 91 atoms): 48 to 84 s each on 16 vCPUs (AMD EPYC).", "searches for saddles and their ends with a learned potential, and not DFT (91 atoms): 22 s on one shared H100.", "rev-vdW-DF2 force constants of an adsorbate by finite differences in our DFT code (91 atoms): 904 s on 16 vCPUs (AMD EPYC)."]}